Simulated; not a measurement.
{"formula": "La2Al3Ge", "space_group": "R-3m", "property": "Bader charges", "method": {"name": "r²SCAN, with Bader's analysis of the density", "program": "our DFT code", "known_error": "In our tests on over 100 crystals, our DFT code's and VASP's mean charges of an element differed by 0.01 e in the median, and by about 0.3 e at most, in perchlorates, where our DFT code's match a calculation with all the electrons."}, "notes": ["A Bader charge is not an oxidation state: in a salt it's usually smaller, and in an alloy it also counts how the atoms share the space.", "Our own script averages the atoms' charges, and gives any maximum of the density on a bond between two like atoms of a non-metal or metalloid to those atoms.", "Electrons between the atoms, as in an electride, count as an atom's unless the density has a maximum there."], "caution": "The crystal's structure or ground state is in some doubt; see the notes after the results.", "structure": {"cell": {"a": 5.694, "c": 14.18}, "sites": [["La", "6c", 0, 0, 0.3789], ["Al", "9d", 0.5, 0, 0.5], ["Ge", "3a", 0, 0, 0]], "relaxed_in": "r²SCAN", "starting_structure": "a calculated one from the Alexandria database"}, "values": {"mean_charges_e": {"La": 1.13, "Al": -0.25, "Ge": -1.51}, "mean_basin_volumes_Å3": {"La": 23.2, "Al": 19.8, "Ge": 26.9}}, "ground_state": {"method": "r²SCAN", "program": "our DFT code", "energy_above_hull_meV_per_atom": 109, "magnetic_order": "none"}, "notes_on_the_results": {"notes": ["The remaining notes are on the crystal's structure and ground state.", "Another structure of this formula, one built by analogy with a form of Pr₂Al₃Ge, in space group Pmm2, lies 107 meV per atom below the crystal."]}, "run_times": {"this_property": ["Our DFT code, r²SCAN single point with Bader charges (6 atoms, 9×9×9 k-mesh): 16 s on 4 vCPUs (Intel Xeon)."]}}